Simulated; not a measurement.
{"formula": "CaMnIn2Cl6", "space_group": "R-3", "property": "band gap", "method": {"name": "HSE06, without phonons or spin–orbit coupling", "program": "dft"}, "notes": ["Whether the gap is direct is judged in the zone of the magnetic cell, which is twice as large as the crystal's primitive cell and folds its bands.", "Excitations within a partly filled d shell can absorb light far below this gap.", "HSE06 with spin–orbit coupling isn't set up here for magnets.", "Spin–orbit coupling, which is left out, may change this gap.", "The remaining notes are on the crystal's structure and ground state.", "r²SCAN+U+rVV10 can choose the wrong magnetic order, or give one to a crystal that really has none."], "values": {"band_gap_eV": 4.39, "gap_type": "indirect, but nearly direct", "least_direct_gap_eV": 4.41, "band_gap_with_spin_orbit_eV": null, "sizes_of_the_largest_moments_within_atomic_spheres_μB": {"Mn": 4.49}}, "structure": {"cell": {"a": 7.342, "c": 17.243}, "sites": [["Ca", "3a", 0, 0, 0], ["Mn", "3b", 0, 0, 0.5], ["In", "6c", 0, 0, 0.2646], ["Cl", "18f", 0.0186, 0.4412, 0.2508]], "relaxed_in": "r²SCAN+U+rVV10 (U = 1.7 eV on Mn)", "starting_structure": "a calculated one from the Alexandria database"}, "ground_state": {"method": "r²SCAN+U+rVV10", "program": "dft", "energy_above_hull_meV_per_atom": 27, "band_gap_eV": 3.8, "magnetic_order": "antiferromagnetic"}, "notes_on_the_results": {"notes": ["The remaining notes are on the crystal's structure and ground state.", "The spins lie 7.1 Å or more apart and hardly couple, so they would be paramagnetic at all but the lowest temperatures."], "on_the_method": {"known_error": "We have no test on such salts of divalent manganese, and in our tests on ten ionic halides without moments, to which it gave 4 to 6 eV, HSE06 was 1.1 to 2.6 eV narrower than the measured band gap."}}, "run_times": {"this_property": ["HSE06 single point with band energies (20 atoms, 16 k-points, bands at 3 k-points, spin-polarised): 92 s on 16 vCPUs (Intel Xeon)."]}}